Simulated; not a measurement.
{"formula": "Li3Zn2SbO6", "space_group": "C2/m", "property": "point defect", "of": {"defect": "F on O's site", "site": ["O", "4i", 0.263, 0, 0.7284]}, "method": {"name": "HSE06 supercell at one k-point, with the atoms held where r²SCAN left them after a search in PBEsol, and corrected for its size", "program": "VASP 6.6.1, with our DFT code for the band gap and the permittivities, and pydefect 0.10.1 for the correction"}, "notes": ["Charges from +1 to −1 were calculated, in a supercell of 96 atoms whose images lie 10.4 Å apart. There, at one mean-value k-point, away from Γ, VASP relaxed twelve defect structures with PBEsol, and then, with r²SCAN, the best at each charge that the defect held. A relaxation stops, often at its first step in the second functional, once it is predicted to gain under 4 meV more in the first or 8 meV in the second, and that gain is counted. One that runs out of steps may have up to 50 meV left. The size correction (after Kumagai and Oba) uses a static permittivity of 14 to 25 by axis. Of two sites it is on the one that is lowest at a charge of +1, by 0.04 eV in PBEsol. Its other charges were started only there, and on another site its levels may differ.", "VASP then ran HSE06 on three of the defect's structures and on the perfect cell, with the atoms held. Those are the states that were stable in r²SCAN or might become so, and the hybrid hasn't tested any other charge. The valence-band top is the perfect cell's highest level, moved by r²SCAN's step from its k-point to the true top, and the gap of 4.5 eV is HSE06's by our DFT code. These values leave out spin–orbit coupling, which hardly changes the ground state's gap.", "Only the nearest neighbours are listed, so longer bonds may be left out.", "The remaining notes are on the crystal's structure and ground state.", "The gap in r²SCAN is typically 20 to 30% too narrow, by our tests."], "caution": "Some of these results are doubtful; see the notes after them.", "values": {"host_band_gap_eV": 4.55, "stable_charges": null, "transition_levels": [{"charges": "+1/-1", "above_valence_band_eV": null, "below_conduction_band_eV": null}]}, "structure": {"cell": {"a": 5.246, "b": 9.035, "c": 5.181, "beta": 110.21}, "sites": [["Li", "2a", 0, 0, 0], ["Li", "4g", 0, 0.329, 0], ["Zn", "4h", 0, 0.1664, 0.5], ["Sb", "2d", 0, 0.5, 0.5], ["O", "4i", 0.263, 0, 0.7284], ["O", "8j", 0.235, 0.3425, 0.7356]], "relaxed_in": "r²SCAN", "starting_structure": "a calculated one from the Materials Project"}, "ground_state": {"method": "r²SCAN", "program": "our DFT code", "energy_above_hull_meV_per_atom": 13, "magnetic_order": "none"}, "notes_on_the_results": {"notes": ["As the Fermi level rises through the gap, the defect's charge seems to go from +1 to −1. (+1/−1) isn't settled: at a charge of 0, the study in r²SCAN, with self-interaction taken out, traps its electron, and the hybrid binds it less than that study does, and by under 0.6 eV if at all, on a structure from that study. Whatever that state's energy, the charges +1 and −1 cross 3.75 eV above the valence-band top and 0.80 eV below the conduction-band bottom, so the donor level is at least that deep. The charge of −1 may not be stable at all, since the state at a charge of 0 may lie lower.", "Counting from the valence-band top, the study from r²SCAN's energies, in the same gap, has (+1/0) at 3.31 eV; (0/−1) unsettled at 4.17 eV. That study's energy at a charge of 0 isn't plain r²SCAN's, whose self-interaction tends to spread a carrier. The trapped electron's energy is taken from its orbital, as calculated in the same structure without that carrier. Not all of that study's levels are settled.", "At a charge of +1, it has 1 Sb at 2.11 Å, 3 Li at 2.21 to 2.42 Å and 2 Zn at 2.33 Å, where O had 1 Sb at 1.99 Å, 2 Zn at 2.11 Å and 3 Li at 2.17 to 2.29 Å. At a charge of −1, it has 3 Li at 1.82 to 2.23 Å and 2 Zn at 2.29 Å, where O had 1 Sb at 1.99 Å, 2 Zn at 2.11 Å and 3 Li at 2.17 to 2.29 Å (of which 1 Sb is now 2.66 Å away), and lies 0.7 Å off the site.", "With self-interaction taken out, the study in r²SCAN traps an electron 1.24 eV from the conduction-band bottom, at a charge of 0. Methods can differ by half an eV or more on such a carrier, even on one structure.", "These further numbers aren't settled. A state at a charge of 0 isn't counted, since a carrier is bound less than in r²SCAN with its self-interaction taken out. If it is counted, then by HSE06's own states, at +1, 0 and −1, the metastable (+1/0) lies 0.49 eV below the conduction-band bottom.", "HSE06 often makes so wide a gap too narrow, by a few tenths of an eV or, in the widest, by over 2 eV, so levels may lie further from one edge or both than is given, and one just inside the true gap may be missed."], "on_the_method": {"known_error": "Twenty donors' levels were 0.13 eV from measured ones on average, but the eight deeper than 0.1 eV were 0.3 off and the worst 1.2."}}, "run_times": {"this_property": ["Our DFT code, r²SCAN single point (12 atoms, 100 k-points): 9 s on 4 vCPUs (AMD EPYC).", "Our DFT code, HSE06 single point with band energies (12 atoms, 40 k-points, bands at 2 k-points): 23 s on 16 vCPUs (AMD EPYC).", "Our DFT code, r²SCAN single point with band energies (12 atoms, 180 k-points, bands at 4 k-points): 12 s on 4 vCPUs (AMD EPYC).", "Our DFT code, r²SCAN DFPT Γ-point phonons, permittivity and Born charges with their ground state (12 atoms, 100 k-points, further k-points of its own for the field's response): 21 s on 16 vCPUs (AMD EPYC).", "pydefect, finite-size charge corrections, 16 runs: 2 to 4 s each on 4 vCPUs, summing to 39 s.", "Its runs, timed or not, include those on the perfect crystal, and the semilocal search for the defect's structures."]}}